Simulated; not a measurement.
{"formula": "Fe2IrCl8", "space_group": "Cm", "property": "refractive index and optical absorption", "method": {"name": "r²SCAN+U+rVV10 by independent particles, moved to HSE06's gap, without excitons, local fields, phonons or spin–orbit coupling", "program": "dft", "known_error": "We have no test on magnets, and in our tests on 54 other crystals with direct gaps over 1.2 eV, it missed the refractive index measured below the gap by 3% on average."}, "notes": ["In a magnet one shift for all transitions is crude, and those within an ion's own shell, which colour many such crystals, are missing. Local fields would lower the index and the absorption most for light polarised perpendicular to its chains. If p, d or f levels of Ir form a band edge, spin–orbit coupling mixes them, which can brighten a weak or forbidden transition, though not one that parity forbids, and can shrink the spread between polarisations.", "Spin–orbit coupling, which is left out, may change the gap and this spectrum.", "The onsets share the error of HSE06's gap. In our tests on 44 magnetic insulators of 3d metals, HSE06 missed the measured gap, mostly an edge of absorption, by 0.7 eV on average, and was usually too wide.", "The remaining notes are on the crystal's structure and ground state.", "In our tests on five chlorides and bromides, the gap in r²SCAN with a U was up to 1.5 eV too narrow.", "r²SCAN+U+rVV10 can choose the wrong magnetic order, or give one to a crystal that really has none.", "With a U, an order of the d orbitals can distort a crystal far more than it really does."], "values": {"refractive_index_at_long_wavelengths": 2.11, "electronic_permittivity": 4.43, "refractive_index_at_589_nm": 2.33, "refractive_index_at_589_nm_by_polarisation": {"at 44° from a": 1.72, "along b": 1.99, "at 44° from c": 3.09}, "birefringence_at_long_wavelengths": 0.286, "birefringence_at_589_nm": 1.37, "abbe_number": null, "onset_of_direct_absorption_at_1_per_μm_eV": 1.68, "onset_above_band_gap_eV": 0.26, "onset_of_direct_absorption_at_10_per_μm_eV": 1.89, "direct_absorption_at_589_nm_per_μm": 8.8, "efficiency_of_an_ideal_solar_cell_0.5_μm_thick_by_direct_absorption_percent": 25.2}, "structure": {"cell": {"a": 13.122, "b": 6.914, "c": 5.989, "beta": 90.46}, "sites": [["Fe", "2a", 0, 0, 0], ["Fe", "2a", 0.3192, 0, 0.8604], ["Ir", "2a", 0.1478, 0, 0.4288], ["Cl", "2a", 0.3048, 0, 0.2458], ["Cl", "2a", 0.4803, 0, 0.7603], ["Cl", "2a", 0.8411, 0, 0.0868], ["Cl", "2a", 0.9921, 0, 0.6209], ["Cl", "4b", 0.083, 0.2416, 0.1847], ["Cl", "4b", 0.2155, 0.2324, 0.6705]], "relaxed_in": "r²SCAN+U+rVV10 (U = 2.5 eV on Fe)", "starting_structure": "a calculated one from the Alexandria database"}, "ground_state": {"method": "r²SCAN+U+rVV10", "program": "dft", "energy_above_hull_meV_per_atom": 108, "magnetic_order": "antiferromagnetic"}, "notes_on_the_results": {"notes": ["Every transition is moved up by 0.48 eV, which makes the least direct gap 1.51 eV, as in HSE06. The band gap in HSE06 is 1.42 eV, and without phonons nothing is absorbed between the two.", "The transition across r²SCAN+U+rVV10's least direct gap is forbidden or nearly so: its Kane energy 2|p|²/m is under 0.01 eV. No transition at that point up to 3.0 eV higher has a mean Kane energy of 1 eV.", "Some polarisation reaches 1 per μm at 1.52 eV, and at 1.70 eV all of them do, a spread of 0.18 eV. The first polarisation lies at 25° from c and the last nearly perpendicular to the ab plane, 16° apart. In between, the strongest absorption falls back to 0.53 per μm, at 1.57 eV.", "Up to 9 eV, the mean ε₂, smoothed by 0.1 eV, has 5 peaks, of which the lowest in energy and the most prominent are 2.3 at 2.0 eV, 2.3 at 4.3 eV, 3.3 at 5.2 eV and 3.1 at 7.1 eV.", "Light of 589 nm lies above the direct gap, so the index there is the real part of a complex one, which we haven't tested and which can change fast with the wavelength. The mean index doesn't rise from 656 nm to 486, where it is 2.54 and 1.99, so it has no Abbe number.", "Sunlight (AM1.5G) offers 32.0 mA/cm² above the band gap of 1.42 eV, of which a film 500 nm thick on a mirror, with no reflection at its front, absorbs 24.5 by direct transitions. With only the radiative loss of a perfect absorber with that gap, a film's efficiency would be 25.2%.", "The remaining notes are on the crystal's structure and ground state.", "The crystal's relaxation began in space group C2/m with 11 atoms in the primitive cell, and didn't keep that symmetry."]}, "run_times": {"this_property": ["HSE06 single point with band energies (22 atoms, 18 k-points, bands at 6 k-points, spin-polarised): 95 s on 16 vCPUs (Intel Xeon).", "HSE06 single point with band energies (22 atoms, 18 k-points, bands at 6 k-points, spin-polarised): 65 s on 32 vCPUs (Intel Xeon).", "PBEsol+U single point, 2 runs (22 atoms, 9 k-points, spin-polarised): 23 to 26 s each on 4 vCPUs (Intel Xeon).", "PBEsol+U search for the lowest filling of the orbitals (22 atoms, 9 k-points, spin-polarised, light settings): 3.2 min on 4 vCPUs (Intel Xeon).", "r²SCAN+U+rVV10 single point with independent-particle optics (22 atoms, 80 k-points, 40-point k-mesh for the optics, 234 bands, k·p interpolation between the k-points, spin-polarised): 59 s on 16 vCPUs (AMD EPYC).", "r²SCAN+U+rVV10 single point with independent-particle optics (22 atoms, 80 k-points, 1 k-point for the optics, 63 empty bands, spin-polarised): 53 s on 16 vCPUs (AMD EPYC).", "Together these used 1.8 vCPU-hours."]}}